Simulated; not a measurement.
{"formula": "Co3CrO8", "space_group": "Cc", "property": "refractive index and optical absorption", "method": {"name": "r²SCAN+U by independent particles, moved to HSE06's gap, without excitons, local fields, phonons or spin–orbit coupling", "program": "dft", "known_error": "We have no test on magnets, and in our tests on 54 other crystals with direct gaps over 1.2 eV, it missed the refractive index measured below the gap by 3% on average."}, "notes": ["HSE06 can hold up moments and open a false gap in a compound that is really a metal, as many with one d electron or a mixed valence are.", "The onsets share the error of HSE06's gap. In our tests on 44 magnetic insulators of 3d metals, HSE06 missed the measured gap, mostly an edge of absorption, by 0.7 eV on average, and was usually too wide.", "Coordinates of k are in the reciprocal axes of the conventional cell.", "The remaining notes are on the crystal's structure and ground state.", "In our tests on oxides, the gap in r²SCAN with a U missed measured ones by 0.5 eV on average, and was about as often too wide as too narrow.", "r²SCAN+U can choose the wrong magnetic order, or give one to a crystal that really has none.", "With a U, an order of the d orbitals can distort a crystal far more than it really does."], "caution": "Some of these results are doubtful; see the notes after them.", "structure": {"cell": {"a": 5.56, "b": 9.651, "c": 8.616, "beta": 90.52}, "sites": [["Co", "4a", 0, 0.0836, 0], ["Co", "4a", 0.0043, 0.4157, 0.4972], ["Co", "4a", 0.2508, 0.1678, 0.4997], ["Cr", "4a", 0.2507, 0.3322, 0.2197], ["O", "4a", 0.0013, 0.4145, 0.1078], ["O", "4a", 0.0037, 0.0831, 0.6066], ["O", "4a", 0.0286, 0.2579, 0.3731], ["O", "4a", 0.2479, 0.3348, 0.6092], ["O", "4a", 0.2491, 0.1664, 0.1087], ["O", "4a", 0.2528, 0.4806, 0.3727], ["O", "4a", 0.2536, 0.0012, 0.8907], ["O", "4a", 0.4713, 0.2597, 0.3764]], "relaxed_in": "r²SCAN+U (U = 2.3 eV on Co and 1 eV on Cr)", "starting_structure": "a calculated one from the Materials Project"}, "values": {"refractive_index_at_long_wavelengths": 3.05, "electronic_permittivity": 9.29, "refractive_index_at_589_nm": 2.92, "refractive_index_at_589_nm_by_polarisation": {"along b": 2.69, "at 5° from a": 2.8, "nearly perpendicular to the ab plane": 3.33}, "birefringence_at_long_wavelengths": 0.358, "birefringence_at_589_nm": 0.639, "abbe_number": null, "onset_of_direct_absorption_at_1_per_μm_eV": 1.73, "onset_above_band_gap_eV": 0.07, "onset_of_direct_absorption_at_10_per_μm_eV": 1.76, "direct_absorption_at_589_nm_per_μm": 14, "efficiency_of_an_ideal_solar_cell_0.5_μm_thick_by_direct_absorption_percent": 27.2}, "ground_state": {"method": "r²SCAN+U", "program": "dft", "energy_above_hull_meV_per_atom": 200, "magnetic_order": "antiferromagnetic", "kind_of_order_is_decided_in_this_method": false}, "notes_on_the_results": {"notes": ["Every transition is moved up by 1.23 eV, which makes the least direct gap 1.73 eV, as in HSE06. The band gap in HSE06 is 1.66 eV, and without phonons nothing is absorbed between the two.", "The transition across r²SCAN+U's least direct gap, at a point near k = (0.2, 0.59, −0.05), is weak: its Kane energy 2|p|²/m is 0.07 eV, as a mean over polarisations. No transition at that point up to 3.0 eV higher has a mean Kane energy of 1 eV. But absorption is strong just above that gap, so the transition across the least direct gap doesn't describe the edge.", "The polarisations' onsets lie close together: their spread, from where one reaches 1 per μm to where all do, is 0.06 eV.", "Up to 9 eV, the mean ε₂, smoothed by 0.1 eV, has peaks of 7.0 at 1.9 eV, 5.3 at 2.6 eV and 11 at 4.1 eV.", "Light of 589 nm lies above the direct gap, so the index there is the real part of a complex one, which we haven't tested and which can change fast with the wavelength. The mean index rises by 0.5586 from 656 to 486 nm, for an Abbe number of 3.4, which doesn't count, since the crystal absorbs at or near those wavelengths.", "Sunlight (AM1.5G) offers 23.6 mA/cm² above the band gap of 1.66 eV, of which a film 500 nm thick on a mirror, with no reflection at its front, absorbs 21.6 by direct transitions. With only the radiative loss of a perfect absorber with that gap, a film's efficiency would be 27.2%. That is as uncertain as the absorption near the edge.", "The shift exceeds the gap that it corrects, so the strength of the absorption near the edge is uncertain. Where that absorption is strong, the index is uncertain too, even at long wavelengths. In a magnet one shift for all transitions is crude, and those within an ion's own shell, which colour many such crystals, are missing.", "The remaining notes are on the crystal's structure and ground state.", "The crystal's relaxation began in space group P6_3mc with 24 atoms in the primitive cell, and didn't keep that symmetry.", "The magnetic order is undecided, since the lowest states are too close to rank with confidence.", "The magnetic order is in doubt, since the runs that ranked the orders may have filled the orbitals differently."]}, "run_times": {"this_property": ["HSE06 single point with band energies (24 atoms, 30 k-points, bands at 6 k-points, spin-polarised): 2.7 min on 16 vCPUs (AMD EPYC).", "r²SCAN+U single point with independent-particle optics (24 atoms, 180 k-points, 90-point k-mesh for the optics, 211 bands, k·p interpolation between the k-points, spin-polarised): 3.3 min on 16 vCPUs (AMD EPYC).", "r²SCAN+U single point with independent-particle optics (24 atoms, 180 k-points, 1 k-point for the optics, 70 empty bands, spin-polarised): 5.6 min on 16 vCPUs (AMD EPYC).", "Together these used 3.1 vCPU-hours."]}}